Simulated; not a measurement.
{"formula": "Ge3Cl5F", "space_group": "Cm", "property": "refractive index and optical absorption", "method": {"name": "r²SCAN+rVV10 by independent particles, moved to HSE06's gap, without excitons, local fields, phonons or spin–orbit coupling", "program": "dft", "known_error": "In our tests on 54 crystals with direct gaps over 1.2 eV, it missed the refractive index measured below the gap by 3% on average, while Abbe numbers were about a quarter too high, and absorption near the edge was often only half the measured."}, "notes": ["Local fields would lower the index and the absorption most for light polarised perpendicular to its chains.", "The onsets share the error of HSE06's gap. In our tests on 31 oxides and halides of Zn, Cd, Ga, In, Ge, Sn or Sb, HSE06's gap was nearly always narrower than the measured one, by 0.55 eV on average.", "Coordinates of k are in the reciprocal axes of the conventional cell.", "The remaining notes are on the crystal's structure and ground state.", "The gap of a halide in r²SCAN+rVV10 is typically 25 to 35% too narrow, by our tests."], "caution": "The crystal's structure or ground state is in some doubt; see the notes after the results.", "values": {"refractive_index_at_long_wavelengths": 2.01, "electronic_permittivity": 4.05, "refractive_index_at_589_nm": 2.1, "refractive_index_at_589_nm_by_polarisation": {"at 33° from a": 2.03, "at 27° from c": 2.07, "along b": 2.19}, "birefringence_at_long_wavelengths": 0.132, "birefringence_at_589_nm": 0.168, "abbe_number": 16, "onset_of_direct_absorption_at_1_per_μm_eV": 3.96, "onset_above_band_gap_eV": 0.12, "onset_of_direct_absorption_at_10_per_μm_eV": 4.02, "direct_absorption_at_589_nm_per_μm": 0, "efficiency_of_an_ideal_solar_cell_0.5_μm_thick_by_direct_absorption_percent": 0.0}, "structure": {"cell": {"a": 11.068, "b": 8.655, "c": 9.799, "beta": 96.52}, "sites": [["Ge", "2a", 0, 0, 0], ["Ge", "2a", 0.0723, 0, 0.6328], ["Ge", "2a", 0.3696, 0, 0.3024], ["Ge", "2a", 0.471, 0, 0.8474], ["Ge", "2a", 0.7075, 0, 0.5862], ["Ge", "2a", 0.7704, 0, 0.2167], ["Cl", "2a", 0.1741, 0, 0.8749], ["Cl", "2a", 0.2584, 0, 0.5596], ["Cl", "2a", 0.4913, 0, 0.101], ["Cl", "2a", 0.9529, 0, 0.3521], ["Cl", "4b", 0.0575, 0.3104, 0.5805], ["Cl", "4b", 0.234, 0.192, 0.2154], ["Cl", "4b", 0.4017, 0.3085, 0.8627], ["F", "2a", 0.6335, 0, 0.8586], ["F", "2a", 0.6837, 0, 0.376]], "relaxed_in": "r²SCAN+rVV10", "starting_structure": "a calculated one from the Alexandria database"}, "ground_state": {"method": "r²SCAN+rVV10", "program": "dft", "energy_above_hull_meV_per_atom": 71, "magnetic_order": "none"}, "notes_on_the_results": {"notes": ["Every transition is moved up by 0.63 eV, which makes the least direct gap 3.96 eV, as in HSE06. The band gap in HSE06 is 3.84 eV, and without phonons nothing is absorbed between the two.", "The transition across r²SCAN+rVV10's least direct gap, at a point near k = (0.26, 0.53, 0.07), is weak: its Kane energy 2|p|²/m is 0.86 eV, as a mean over polarisations. The first transition at that point whose mean Kane energy is 1 eV or more lies 0.31 eV higher. But absorption is strong just above that gap, so the transition across the least direct gap doesn't describe the edge.", "Some polarisation reaches 1 per μm at 3.96 eV, and at 4.10 eV all of them do, a spread of 0.14 eV. The first polarisation lies along b and the last at 42° from c, 90° apart.", "Up to 11 eV, the mean ε₂, smoothed by 0.1 eV, has peaks of 5.4 at 5.0 eV and 4.8 at 6.2 eV.", "The remaining notes are on the crystal's structure and ground state.", "The crystal's relaxation moved far from the starting structure."]}, "run_times": {"this_property": ["HSE06 single point with band energies (18 atoms, 16 k-points, bands at 5 k-points): 55 s on 16 vCPUs (Intel Xeon).", "r²SCAN+rVV10 single point with independent-particle optics (18 atoms, 45 k-points, 169 bands, k·p interpolation between the k-points): 42 s on 16 vCPUs (Intel Xeon).", "r²SCAN+rVV10 single point with independent-particle optics (18 atoms, 45 k-points, 1 k-point for the optics, 37 empty bands): 35 s on 16 vCPUs (Intel Xeon).", "Together these used 35 vCPU-minutes."]}}